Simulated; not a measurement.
{"material": "amorphous Si₃N₄", "defect": "Os in place of Si", "method": "These results are calculated by density functional theory, in the hybrid HSE06 unless a key names another functional. The film is modelled by 6 periodic cells, with no surface, which were chosen from 32 for a low energy, a wide gap and few dangling bonds. First learned NEP potentials quenched them from the melt at about 20 K/ps and a chosen density, with springs against gas molecules, and the learned PET-MAD-S 1.6 annealed those. r²SCAN then aged each by keeping whichever of over 100 local disturbances lowered it, and r²SCAN+rVV10 relaxed it to zero stress. Plain r²SCAN then relaxed its atoms once more. Each site is a random Si atom of a cell. The film only relaxes about the defect, and isn't melted or annealed with it, so an impurity that was there during growth may be bonded otherwise. Our plane-wave PAW DFT code relaxed each charge at fixed volume and spin, first in r²SCAN (500 eV) from distorted starts and from the neighbouring charges' structures, and then in HSE06 (450 eV) from the best of those, and at some sites also from the bond that two holes make in the cell with nothing added, at Γ. Spin–orbit coupling and zero-point motion are left out. Charged cells have Kumagai and Oba's correction, and vertical levels that of Gake et al., both in our own code, with the film's dielectric constants from perturbation theory in r²SCAN, at Γ in one to three of its cells. A carrier that is trapped away from the defect gets a point charge of its own, even in a neutral cell. Where such a neutral has one pair and no spin, the defect's point charge is shifted by the dipole of the ions' moves. With a distant carrier the correction is rough, and can be off by more than the error stated below.", "known_error": "In our tests, mostly on vacancies, H and main-group guests in oxides and nitrides, a site's thermodynamic level in HSE06 moved by 0.05 eV in VASP at the same structures (root mean square), by 0.2 in a cell four times as large, and by 0.2 with 60% more starts, which moved a mean of six sites by 0.1. Most hardly moved, and a few by 1 eV or more. Those starts moved HSE06's vertical levels by 0.4 eV, and formation energies in both HSE06 and r²SCAN by 0.2, apart from two sites in Si₃N₄. Where we compared them, HSE06's gaps of such cells lay from about 1.5 eV under measured ones (SiO₂ and AlN) to about 1 over (Nb₂O₅), so whether a level near an edge is in a real film's gap isn't settled.", "check_against_measurements": "We found no measured level of an identified defect in an amorphous nitride. In HSE06, eleven vertical levels in amorphous oxides were 0.9 eV from measured absorption, photoemission and detrapping energies (root mean square), which misses our bar of 0.6, though an absorption also has the attraction that these leave out. The error in a change was 1.2 eV, against 2.1 for predicting none. HSE06's thermodynamic levels in two silicate glasses failed against redox potentials in melts: under 80% of pairs were in order, and changes were worse than predicting none. A melt compensates each charge and these cells don't, and the errors follow the defect's charge, by about 1 eV for each unit.", "definitions": "A level is the Fermi level at which two relaxed charges are equal in energy, whatever barrier lies between them. A vertical level keeps the atoms of its first charge, and has no attraction between electron and hole. Each method's edges are its own highest filled and lowest empty levels of the same cell with nothing added. They can be tail states, and they and the film's own traps can lie on the miscoordinated atoms that a fast quench leaves. U is the level at which a charge gains an electron less that at which it loses one. It is given only at sites where every carrier is on or beside the defect, and the spin on the Os changes in both steps with no bond between anions made or broken, so its mean needn't be the difference of the mean levels. A carrier counts as spread if under about half of it lies in a sphere of 15 atoms' volume. So small a cell can't hold a shallow, hydrogen-like state. A state with no unpaired electron is spin-restricted. Each method has its own state of each charge, which is the lowest that it found before any correction, except that one with a spread carrier has to be 0.7 eV lower to count, and one with a carrier trapped elsewhere 0.5 eV. Charges that weren't tried can be lower, as the film itself can trap further carriers. A bond is any contact within 0.45 Å of the covalent radii's sum that no third atom bridges at over 80°. But two cations, or two anions, that have two N or O neighbours in common count as bonded only if they share a filled orbital near the gap. Formation energies have the Fermi level at the method's own valence edge, and exchange atoms with hcp Os and Si. They leave out what the glass itself gained, where undoing the defect shows a gain. If the Os held all the change, its formal valence would be the charge plus 4.", "charges_tried": ["+2", "+1", "0", "−1", "−2"], "sites": 6, "levels": [{"charges": "+2/+1", "above_valence_edge_in_hse06_ev": {"mean": 0.02, "standard_deviation": 0.33, "sites": 6}, "below_conduction_edge_in_hse06_ev": {"mean": 4.19, "standard_deviation": 0.24, "sites": 6}, "above_valence_edge_by_site_in_hse06_ev": [0.37, 0.46, -0.33, -0.28, -0.1, 0.03], "above_valence_edge_where_all_carriers_are_on_or_beside_the_defect_in_hse06_ev": {"mean": -0.06, "standard_deviation": 0.36, "sites": 4}, "above_valence_edge_in_r2scan_ev": {"mean": -0.54, "standard_deviation": 0.34, "sites": 6}, "notes_on_hse06": ["At 3 of the 6 sites it lies below the valence edge, so charge +2 is at best metastable.", "At 2 of the 6 sites a carrier lies mainly on the film's atoms beyond the defect's first neighbours at charge +2, in a trap that the film has anyway or that the defect made."]}, {"charges": "+1/0", "above_valence_edge_in_hse06_ev": {"mean": 1.0, "standard_deviation": 0.35, "sites": 6}, "below_conduction_edge_in_hse06_ev": {"mean": 3.21, "standard_deviation": 0.22, "sites": 6}, "above_valence_edge_by_site_in_hse06_ev": [0.98, 1.62, 0.98, 0.83, 1.02, 0.56], "above_valence_edge_in_r2scan_ev": {"mean": 0.55, "standard_deviation": 0.33, "sites": 6}}, {"charges": "0/−1", "above_valence_edge_in_hse06_ev": {"mean": 2.22, "standard_deviation": 0.62, "sites": 6}, "below_conduction_edge_in_hse06_ev": {"mean": 1.99, "standard_deviation": 0.5, "sites": 6}, "above_valence_edge_by_site_in_hse06_ev": [3.01, 2.73, 1.88, 1.35, 2.48, 1.88], "above_valence_edge_in_r2scan_ev": {"mean": 1.63, "standard_deviation": 0.58, "sites": 6}}, {"charges": "−1/−2", "above_valence_edge_in_hse06_ev": {"mean": 2.89, "standard_deviation": 0.5, "sites": 6}, "below_conduction_edge_in_hse06_ev": {"mean": 1.32, "standard_deviation": 0.45, "sites": 6}, "above_valence_edge_by_site_in_hse06_ev": [3.74, 2.96, 2.67, 2.53, 2.34, 3.12], "above_valence_edge_in_r2scan_ev": {"mean": 2.29, "standard_deviation": 0.47, "sites": 6}}, {"charges": "0/−2", "above_valence_edge_in_hse06_ev": {"mean": 2.56, "standard_deviation": 0.5, "sites": 6}, "below_conduction_edge_in_hse06_ev": {"mean": 1.65, "standard_deviation": 0.39, "sites": 6}, "above_valence_edge_by_site_in_hse06_ev": [3.37, 2.84, 2.27, 1.94, 2.41, 2.5], "above_valence_edge_in_r2scan_ev": {"mean": 1.96, "standard_deviation": 0.46, "sites": 6}}], "vertical_levels": [{"from_charge": "+2", "to_charge": "+1", "above_valence_edge_in_hse06_ev": {"mean": 0.61, "standard_deviation": 0.38, "sites": 4}, "below_conduction_edge_in_hse06_ev": {"mean": 3.62, "standard_deviation": 0.23, "sites": 4}, "above_valence_edge_by_site_in_hse06_ev": [null, 1.17, 0.4, 0.35, 0.51, null], "notes_on_hse06": ["At 2 of the 6 sites there is no value, as a carrier lay away from the defect, the orbital nearest the gap wasn't the defect's, the changed state wasn't found on it, or a calculation failed. Any mean leaves such sites out."]}, {"from_charge": "+1", "to_charge": "+2", "above_valence_edge_in_hse06_ev": {"mean": -0.17, "sites": 1}, "below_conduction_edge_in_hse06_ev": {"mean": 4.65, "sites": 1}, "above_valence_edge_by_site_in_hse06_ev": [null, -0.17, null, null, null, null], "notes_on_hse06": ["At 5 of the 6 sites there is no value, as a carrier lay away from the defect, the orbital nearest the gap wasn't the defect's, the changed state wasn't found on it, or a calculation failed. Any mean leaves such sites out.", "At 1 of the 6 sites it lies within the valence band."]}, {"from_charge": "+1", "to_charge": "0", "above_valence_edge_in_hse06_ev": {"mean": 1.66, "standard_deviation": 0.41, "sites": 6}, "below_conduction_edge_in_hse06_ev": {"mean": 2.55, "standard_deviation": 0.28, "sites": 6}, "above_valence_edge_by_site_in_hse06_ev": [1.54, 2.4, 1.68, 1.53, 1.65, 1.16]}, {"from_charge": "0", "to_charge": "+1", "above_valence_edge_in_hse06_ev": {"mean": 0.28, "standard_deviation": 0.35, "sites": 6}, "below_conduction_edge_in_hse06_ev": {"mean": 3.93, "standard_deviation": 0.24, "sites": 6}, "above_valence_edge_by_site_in_hse06_ev": [0.42, 0.83, -0.11, 0.15, 0.43, -0.01], "notes_on_hse06": ["At 2 of the 6 sites it lies within the valence band."]}, {"from_charge": "0", "to_charge": "−1", "above_valence_edge_in_hse06_ev": {"mean": 3.19, "standard_deviation": 0.4, "sites": 6}, "below_conduction_edge_in_hse06_ev": {"mean": 1.02, "standard_deviation": 0.26, "sites": 6}, "above_valence_edge_by_site_in_hse06_ev": [3.86, 3.36, 2.96, 2.97, 3.28, 2.71]}, {"from_charge": "−1", "to_charge": "0", "above_valence_edge_in_hse06_ev": {"mean": 1.38, "standard_deviation": 0.63, "sites": 6}, "below_conduction_edge_in_hse06_ev": {"mean": 2.83, "standard_deviation": 0.5, "sites": 6}, "above_valence_edge_by_site_in_hse06_ev": [2.05, 2.09, 0.84, 0.61, 1.63, 1.05]}, {"from_charge": "−1", "to_charge": "−2", "above_valence_edge_in_hse06_ev": {"mean": 4.06, "standard_deviation": 0.54, "sites": 6}, "below_conduction_edge_in_hse06_ev": {"mean": 0.15, "standard_deviation": 0.45, "sites": 6}, "above_valence_edge_by_site_in_hse06_ev": [4.73, 4.49, 3.64, 3.27, 4.26, 3.97], "notes_on_hse06": ["At 4 of the 6 sites it lies within the conduction band."]}, {"from_charge": "−2", "to_charge": "−1", "above_valence_edge_in_hse06_ev": {"mean": 2.04, "standard_deviation": 0.51, "sites": 6}, "below_conduction_edge_in_hse06_ev": {"mean": 2.17, "standard_deviation": 0.43, "sites": 6}, "above_valence_edge_by_site_in_hse06_ev": [2.78, 2.38, 1.72, 1.79, 1.37, 2.2]}], "u_by_charge_in_hse06_ev": {"+1": {"mean": 1.17, "standard_deviation": 0.09, "sites": 4}, "0": {"mean": 1.22, "standard_deviation": 0.51, "sites": 6}, "−1": {"mean": 0.67, "standard_deviation": 0.54, "sites": 6}}, "states_in_hse06": [{"charge": "+2", "sites_by_where_its_carriers_lie": {"on or beside the defect": 4, "some trapped elsewhere in the film": 2}, "sites_where_it_is_the_lowest_of_the_charges_tried_somewhere_in_the_gap": 3, "sites_by_unpaired_electrons": {"0": 4, "2": 2}, "sites_by_element_with_most_spin": {"Os": 1, "N": 1}, "sites_with_a_new_bond_between_anions": {"N–N": 1}, "the_guests_spin_and_bonds_are_of": "the 4 of these sites with no carrier elsewhere", "spin_on_the_added_Os_where_the_state_has_unpaired_electrons": {"mean": 1.02, "sites": 1}, "bonds_of_the_added_Os": {"N": {"mean_number": 4.5, "mean_length_angstrom": 1.91}}, "formation_energy_in_r2scan_ev": {"mean": 5.46, "standard_deviation": 1.19, "sites": 6}}, {"charge": "+1", "sites_by_where_its_carriers_lie": {"on or beside the defect": 6}, "sites_where_it_is_the_lowest_of_the_charges_tried_somewhere_in_the_gap": 6, "sites_by_unpaired_electrons": {"1": 6}, "sites_by_element_with_most_spin": {"Os": 6}, "spin_on_the_added_Os_where_the_state_has_unpaired_electrons": {"mean": 0.57, "standard_deviation": 0.06, "sites": 6}, "bonds_of_the_added_Os": {"N": {"mean_number": 4.7, "mean_length_angstrom": 1.96}}, "formation_energy_in_r2scan_ev": {"mean": 4.91, "standard_deviation": 1.05, "sites": 6}}, {"charge": "0", "sites_by_where_its_carriers_lie": {"on or beside the defect": 6}, "sites_where_it_is_the_lowest_of_the_charges_tried_somewhere_in_the_gap": 6, "sites_by_unpaired_electrons": {"0": 5, "2": 1}, "sites_by_element_with_most_spin": {"Os": 1}, "spin_on_the_added_Os_where_the_state_has_unpaired_electrons": {"mean": 1.31, "sites": 1}, "bonds_of_the_added_Os": {"N": {"mean_number": 4.5, "mean_length_angstrom": 1.99}}, "formation_energy_in_r2scan_ev": {"mean": 5.46, "standard_deviation": 0.93, "sites": 6}}, {"charge": "−1", "sites_by_where_its_carriers_lie": {"on or beside the defect": 6}, "sites_where_it_is_the_lowest_of_the_charges_tried_somewhere_in_the_gap": 5, "sites_by_unpaired_electrons": {"1": 6}, "sites_by_element_with_most_spin": {"Os": 6}, "spin_on_the_added_Os_where_the_state_has_unpaired_electrons": {"mean": 0.69, "standard_deviation": 0.02, "sites": 6}, "bonds_of_the_added_Os": {"N": {"mean_number": 4.5, "mean_length_angstrom": 2.06}}, "formation_energy_in_r2scan_ev": {"mean": 7.09, "standard_deviation": 0.84, "sites": 6}}, {"charge": "−2", "sites_by_where_its_carriers_lie": {"on or beside the defect": 6}, "sites_where_it_is_the_lowest_of_the_charges_tried_somewhere_in_the_gap": 6, "sites_by_unpaired_electrons": {"0": 5, "2": 1}, "sites_by_element_with_most_spin": {"Os": 1}, "spin_on_the_added_Os_where_the_state_has_unpaired_electrons": {"mean": 1.47, "sites": 1}, "bonds_of_the_added_Os": {"N": {"mean_number": 4.5, "mean_length_angstrom": 2.11}, "Si": {"mean_number": 0.3, "mean_length_angstrom": 2.29}}, "formation_energy_in_r2scan_ev": {"mean": 9.38, "standard_deviation": 0.68, "sites": 6}}], "film": {"cells": 6, "atoms_in_a_cell": {"N": 64, "Si": 48}, "atoms_of_all_its_cells_by_number_of_bonds_in_r2scan": {"N": {"2": 9, "3": 355, "4": 20}, "Si": {"4": 277, "5": 11}}, "density_in_r2scan_rvv10_g_per_cm3": 3.07, "static_dielectric_constant_in_r2scan": 8.51, "electronic_dielectric_constant_in_r2scan": 4.21, "gap_in_hse06_ev": 4.21, "gap_in_r2scan_ev": 3.29, "cells_found_to_trap_one_hole_stably_with_nothing_added_in_hse06": "6 of 6", "level_of_that_hole_above_valence_edge_in_hse06_ev": {"mean": 0.37, "standard_deviation": 0.08, "sites": 6}, "cells_found_to_trap_one_electron_stably_with_nothing_added_in_hse06": "6 of 6", "level_of_that_electron_above_valence_edge_in_hse06_ev": {"mean": 3.05, "standard_deviation": 0.23, "sites": 6}}, "run_times": ["a batch of r²SCAN relaxations in our DFT code, 112 runs (112 atoms): 10 to 635 s each on 16 vCPUs (AMD EPYC, Intel Xeon).", "a batch of HSE06 relaxations in our DFT code, 44 runs (112 atoms): 22 to 449 s each on 16 vCPUs (AMD EPYC).", "a batch of HSE06 single points in our DFT code, 6 runs (112 atoms): 274 to 480 s each on 16 vCPUs (AMD EPYC).", "a further HSE06 relaxation in our DFT code, 2 runs (112 atoms): 54 to 207 s each on 16 vCPUs (Intel Xeon).", "a further r²SCAN relaxation in our DFT code (112 atoms): 9 s on 16 vCPUs (Intel Xeon)."]}